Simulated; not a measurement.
{"formula": "CsK2Yb(PO4)2", "space_group": "P-3m1", "property": "electronic permittivity and Born charges", "method": {"name": "HSE06 perturbation theory, with the ions held, on the structure from r²SCAN, in its magnetic order", "program": "dft", "known_error": "In our tests of HSE06 on 15 magnetic insulators, beside four in which it gave no value or didn't finish, the electronic permittivity was typically 6% from the measured one, and no crystal's mean error was much over 10%, except in two compounds of Eu, whose values were 20 and 51% too high."}, "notes": ["The indices and the reflectance, at normal incidence, hold well below the gap and above the vibrations, and the polarisability is by Clausius and Mossotti's relation. A single permittivity is a mean over directions, and the single index and the reflectance follow from the mean electronic permittivity. The principal indices are listed lowest first, and the birefringence is their spread.", "Tensors have x along a and y in the plane of a and b, and a Born tensor is that of the atom at its site's listed position, with a row for each direction of the field. An element's sites are numbered in the structure's order.", "The structure's stability wasn't tested in HSE06.", "The values leave out spin–orbit coupling.", "The remaining notes are on the crystal's structure and ground state.", "r²SCAN binds trivalent Yb too weakly, by about 0.6 eV for each Yb atom beyond its usual error, and divalent YbCl₂ by 0.4, in our tests against measurement. It also puts Yb's filled 4f levels too high, which narrows the gap of a compound of divalent Yb or closes it.", "Beside the open 4f shell of trivalent Ce, Eu or Yb, the gap in r²SCAN usually opens at the 4f levels, and was 4 to 8 times too narrow in our tests on five oxides.", "With spin–orbit coupling a gap in r²SCAN is usually too narrow, so it needn't be nearer the real one than the gap without.", "r²SCAN can choose the wrong magnetic order, or give one to a crystal that really has none."], "caution": "Some of these results are doubtful; see the notes after them.", "structure": {"cell": {"a": 5.64, "c": 7.903}, "sites": [["Cs", "1a", 0, 0, 0], ["K", "2d", "1/3", "2/3", 0.2579], ["Yb", "1b", 0, 0, 0.5], ["P", "2d", "1/3", "2/3", 0.7296], ["O", "2d", "1/3", "2/3", 0.9209], ["O", "6i", 0.1845, 0.8155, 0.6607]], "relaxed_in": "r²SCAN", "starting_structure": "a measured one from the Crystallography Open Database"}, "values": {"electronic_permittivity": 2.64, "refractive_index": 1.63, "principal_refractive_indices": [1.612, 1.632, 1.632], "birefringence": 0.02, "reflectance_below_the_gap": 0.057, "electronic_polarisability_Å3_per_formula_unit": 18.4, "electronic_permittivity_tensor": [[2.66, 0, 0], [0, 2.66, 0], [0, 0, 2.6]], "born_charges_e": [{"site": "Cs", "mean": 1.36, "tensor": [[1.34, 0, 0], [0, 1.34, 0], [0, 0, 1.4]]}, {"site": "K", "mean": 1.23, "tensor": [[1.22, 0, 0], [0, 1.22, 0], [0, 0, 1.24]]}, {"site": "Yb", "mean": 4.06, "tensor": [[4.18, 0, 0], [0, 4.18, 0], [0, 0, 3.8]]}, {"site": "P", "mean": 3.6, "tensor": [[3.76, 0, 0], [0, 3.76, 0], [0, 0, 3.3]]}, {"site": "O1", "mean": -1.67, "tensor": [[-1.35, 0, 0], [0, -1.35, 0], [0, 0, -2.3]]}, {"site": "O2", "mean": -1.96, "tensor": [[-2.56, 0.74, -0.72], [0.74, -1.7, 0.41], [-0.58, 0.33, -1.61]]}]}, "ground_state": {"method": "r²SCAN", "program": "dft", "energy_above_hull_meV_per_atom": 0, "magnetic_order": "ferromagnetic", "kind_of_order_is_decided_in_this_method": false}, "notes_on_the_results": {"notes": ["Where the gap without exact exchange is narrow or closed, as it is here, HSE06's electronic permittivity can be far off.", "The remaining notes are on the crystal's structure and ground state.", "The magnetic order is undecided, since the lowest states are too close to rank with confidence.", "The gap depends on the order: in r²SCAN and on the same k-points, another state, with opposed spins and no net moment, has a gap that is 0.07 eV wider."]}, "run_times": {"this_property": ["HSE06 single point (14 atoms, 36 k-points, spin-polarised): 81 s on 16 vCPUs (AMD EPYC).", "HSE06 DFPT permittivity and Born charges with their ground state (14 atoms, 36 k-points, spin-polarised): 6.6 min on 32 vCPUs (AMD EPYC).", "Together these used 3.9 vCPU-hours."]}}